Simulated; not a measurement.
{"subject": "Diffusion of one Ta adatom at an A step (with a square microfacet) of Ti(0001)", "series": ["Adatoms at an A step (with a square microfacet) of Ti(0001), in which the adatom changes", "Ta adatoms at an A step (with a square microfacet) of metals' close-packed faces, in which the substrate's metal changes"], "substrate": "The cell has Ti₁₀₈ and one adatom, in 8.70 × 20.62 Å at 90°, and is 25.1 Å high. It was cut from the hcp crystal (a = 2.901 Å in PBEsol, and r²SCAN+rVV10's c/a of 1.580), with close-packed rows along x, and its lowest 54 atoms are held. The slab is the vicinal (1 0 -1 8) face, whose straight steps have no kinks and lie only four or five rows apart. In PBEsol the slab's moments of over 0.3 μB are of both signs. The clean slab was relaxed in each semilocal method, also from one random shake, which found nothing lower by over 0.02 eV. No other reconstruction was tried, whatever the real face does.", "method": {"PBEsol": "Plane-wave PAW in the DFT code, with a cutoff of 420 eV (the middle of a smooth one), 4 × 2 k-points shifted off Γ, Gaussian smearing of 0.15 eV extrapolated to zero, and a dipole correction. Spin is collinear, with a free moment. Each site and saddle is converged to 0.03 eV/Å on DFT's own forces, and each saddle's DFT curvature along its path is negative or nearly zero, unless a doubt says otherwise. Forces had an SCF tolerance of 1e-6 eV an atom, which is looser than the default. Each energy had the default, and the program's search for lower electronic states. In a magnetic slab that search keeps the order of the slab's moments.", "r²SCAN+rVV10": "Converged in the same way at its own lattice constant (+0.9%), with a cutoff of 450 eV. PBEsol's points didn't give its barriers, so it had a search of its own, from those paths.", "RPBE": "Converged in the same way at its own lattice constant (+2.3%), with a cutoff of 420 eV. PBEsol's points didn't give its barriers, so it had a search of its own, from those paths.", "search": "The learned potential PET-MAD-S v1.6.0, corrected to this case's 60 PBEsol points, proposed the structures. From 20 unlike places it found 5 sites and traced 7 paths between sites, and 2 exchanges with one surface atom, of which DFT followed the lowest if it came within about 0.6 eV of the hops. Every energy here is DFT's, but which sites a saddle joins, and the stability of each point in other directions, rest on that corrected potential.", "left_out": "The energies have no zero-point or thermal part, and no spin–orbit coupling. The cell is neutral, and the surface has no defects but those named."}, "known_errors": ["Against 5 measured barriers along steps, r²SCAN+rVV10's median error is 35% (0.27 eV), and against 10 measured Ehrlich–Schwoebel barriers it is 0.15 eV (120% of their mean size), with 0.68 eV the worst. PBEsol's are 39% and 136%, and RPBE's 30% and 98%. Always guessing the median measured value would err by 18% and 0.05 eV (44%), so both miss our marks. It was noticed afterwards that one measured descent probably counts from a trap at the step's brink. Counted so, r²SCAN+rVV10's median error falls to 0.10 eV (85%), which still misses. Real steps have kinks, at which descent can be easier. On flat faces, mostly of metals, r²SCAN+rVV10's barriers have a median error of 26% against 87 measurements, which misses our mark of 20%.", "Against 26 measured adsorption energies of metal atoms, nearly all on metals, r²SCAN+rVV10's median error is 26% (0.53 eV; always guessing the measured median gives 15%), and it binds too strongly in 21. That misses our mark of 10%.", "A harder search from other starts, begun on another potential, was made for 7 random cases of this sort (1 slower one had not ended, and may do worse). It changed none of 27 barriers by over 0.03 eV, and 1 more had a value in only one of the searches. Rearranged structures are only met by chance, and it met one over 0.1 eV below the usual search's lowest in none of those cases.", "In 4 random cases at steps, one more layer with a finer k-mesh and more vacuum changed barriers by a mean of 0.02 eV (4% of their mean size) and at most 0.05 eV, and adsorption energies by a mean of 0.01 eV (1% or less of their mean size) and at most 0.01 eV. It changed one case's Ehrlich–Schwoebel barriers by more, from +0.09 to -0.06 eV by a hop, and from -0.07 to -0.16 by exchange. Wider terraces weren't tried. "], "meanings": "An adsorption energy is from the clean slab and the free atom, and is negative where the atom binds. The terrace's hop runs along the step, between the first and second rows behind the edge's own. A barrier for descending counts from the lowest site at the brink, or from the terrace's if the brink has none. An Ehrlich–Schwoebel barrier is the descent's saddle less that of the terrace's hop. In an exchange the adatom takes the place of an atom of the edge, and pushes it out to the step's foot. Exchange on the terrace and along the foot isn't covered, though on some (100) faces it is the terrace's easier move.", "doubts": ["Some of these results are doubtful; see the notes after them."], "energies_eV": {"barrier for hopping on the terrace": {"PBEsol": 0.041}, "barrier for hopping along the step's foot": {"PBEsol": 0.393, "r²SCAN+rVV10": 0.6, "RPBE": 0.516}, "barrier for descending by exchange": {"PBEsol": 0.193, "r²SCAN+rVV10": 0.328}, "Ehrlich–Schwoebel barrier, by exchange": {"PBEsol": 0.007}, "energy at the step's foot, from the terrace": {"PBEsol": -1.0, "RPBE": -0.951}, "adsorption energy at the step's foot": {"PBEsol": -7.743, "r²SCAN+rVV10": -6.956, "RPBE": -6.361}, "adsorption energy in the rearranged structure": {"PBEsol": -8.097}}, "not_found": ["r²SCAN+rVV10 has no barrier for hopping on the terrace, as its search found no stable site or no path for that.", "RPBE has no barrier for descending by a hop, as the paths that were tried lead down into a rearranged structure.", "The barrier for descending by a hop isn't given, as the searches disagree on the route. PBEsol's has its top at 1.87 eV, and at 1.91 in r²SCAN+rVV10, whose own search found another at 0.48. Which of them is right wasn't settled."], "agreement_between_methods": ["The barrier for hopping along the step's foot spans 0.207 eV among these 3 methods, or 41% of their mean size.", "The adsorption energy at the step's foot spans 1.382 eV among these 3 methods, or 20% of their mean size.", "They agree on the sign of each energy that more than one of them gives."], "sites_and_saddles_in_PBEsol": {"terrace site": {"nearest_neighbours_A": "1 Ti at 2.34, 1 Ti at 2.64", "distance_beyond_the_edge's_row_A": -4.85, "height_over_the_edge's_row_A": 1.87, "most_displaced_atom_of_the_slab": "Ti, by 0.39 Å", "adatom's_Hirshfeld_moment_muB_along_the_top_layer's": 0.66, "change_in_the_work_function_eV": -0.13, "atoms_around_the_adatom_A": "Ta 0.00 0.00 0.00; Ti -0.98 0.29 -2.11; Ti 1.96 0.25 -1.76; Ti 0.56 2.57 -1.14; Ti 0.54 -2.10 -2.07; Ti -2.19 2.64 -1.07; Ti -2.34 -2.28 -2.10; Ti -3.77 0.14 -1.66"}, "saddle on the terrace": {"energy_over_the_terrace_site_eV": 0.041, "nearest_neighbours_A": "1 Ti at 2.31", "distance_beyond_the_edge's_row_A": -4.31, "height_over_the_edge's_row_A": 1.81, "most_displaced_atom_of_the_slab": "Ti, by 0.49 Å", "adatom's_Hirshfeld_moment_muB_along_the_top_layer's": 0.45, "change_in_the_work_function_eV": -0.12, "adatom's_rough_share_of_the_motion_along_the_path": 0.69, "atoms_around_the_adatom_A": "Ta 0.00 0.00 0.00; Ti 0.00 -0.25 -2.29; Ti 1.34 2.16 -1.19; Ti -1.34 2.16 -1.19; Ti 2.69 -0.28 -1.64; Ti -2.70 -0.28 -1.64; Ti 1.46 -2.74 -2.20; Ti -1.47 -2.74 -2.20; Ti 0.00 2.03 -3.67"}, "site at the brink": {"energy_over_the_terrace_site_eV": -0.145, "nearest_neighbours_A": "1 Ti at 2.33, 1 Ti at 2.70", "distance_beyond_the_edge's_row_A": -2.04, "height_over_the_edge's_row_A": 1.75, "most_displaced_atom_of_the_slab": "Ti, by 0.58 Å", "adatom's_Hirshfeld_moment_muB_along_the_top_layer's": 0.22, "change_in_the_work_function_eV": -0.1, "atoms_around_the_adatom_A": "Ta 0.00 0.00 0.00; Ti -0.54 0.01 -2.26; Ti 0.95 2.24 -1.17; Ti 2.28 -0.03 -1.62; Ti -1.69 2.16 -1.11; Ti 0.92 -2.35 -2.09; Ti -3.25 -0.07 -1.58; Ti -1.95 -2.51 -2.18"}, "saddle of the descent by a hop, whose barrier isn't given": {"energy_over_the_terrace_site_eV": 1.724, "nearest_neighbours_A": "1 Ti at 2.28, 1 Ti at 2.45", "distance_beyond_the_edge's_row_A": 0.57, "height_over_the_edge's_row_A": 1.18, "most_displaced_atom_of_the_slab": "Ti, by 0.74 Å", "adatom's_Hirshfeld_moment_muB_along_the_top_layer's": 0.04, "change_in_the_work_function_eV": -0.06, "adatom's_rough_share_of_the_motion_along_the_path": 0.68, "atoms_around_the_adatom_A": "Ta 0.00 0.00 0.00; Ti -1.18 -0.53 -1.87; Ti 2.05 0.23 -1.32; Ti 0.74 -2.34 -1.60; Ti -0.59 1.96 -2.63; Ti 0.74 -0.53 -3.68; Ti -3.73 -0.31 -1.14; Ti -2.46 -2.71 -1.61"}, "saddle of the descent by exchange": {"energy_over_the_terrace_site_eV": 0.047, "nearest_neighbours_A": "1 Ti at 2.40, 2 Ti at 2.61", "distance_beyond_the_edge's_row_A": -0.82, "height_over_the_edge's_row_A": 1.5, "most_displaced_atom_of_the_slab": "Ti, by 0.88 Å", "adatom's_Hirshfeld_moment_muB_along_the_top_layer's": 0.02, "change_in_the_work_function_eV": -0.1, "adatom's_rough_share_of_the_motion_along_the_path": 0.32, "atoms_around_the_adatom_A": "Ta 0.00 0.00 0.00; Ti -0.01 2.02 -1.31; Ti 1.38 -1.16 -1.88; Ti -1.40 -1.15 -1.88; Ti 2.70 1.03 -1.09; Ti -2.73 1.03 -1.09; Ti 1.42 0.93 -3.53; Ti -1.45 0.93 -3.53"}, "site at the step's foot": {"energy_over_the_terrace_site_eV": -1.0, "nearest_neighbours_A": "1 Ti at 2.58, 2 Ti at 2.64, 2 Ti at 2.78", "distance_beyond_the_edge's_row_A": 2.65, "height_over_the_edge's_row_A": -0.19, "most_displaced_atom_of_the_slab": "Ti, by 0.27 Å", "adatom's_Hirshfeld_moment_muB_along_the_top_layer's": 0.0, "change_in_the_work_function_eV": -0.02, "atoms_around_the_adatom_A": "Ta 0.00 0.00 0.00; Ti 0.00 1.98 -1.66; Ti 1.44 -0.40 -2.17; Ti -1.45 -0.39 -2.17; Ti -1.42 -2.35 -0.40; Ti 1.42 -2.35 -0.40; Ti 2.88 1.98 -1.43; Ti -2.90 1.98 -1.43; Ti 0.00 -2.98 -2.65"}, "saddle along the step's foot": {"energy_over_the_terrace_site_eV": -0.607, "nearest_neighbours_A": "1 Ti at 2.47, 1 Ti at 2.59, 2 Ti at 2.70", "distance_beyond_the_edge's_row_A": 2.84, "height_over_the_edge's_row_A": -0.35, "most_displaced_atom_of_the_slab": "Ti, by 0.38 Å", "adatom's_Hirshfeld_moment_muB_along_the_top_layer's": 0.01, "change_in_the_work_function_eV": -0.01, "adatom's_rough_share_of_the_motion_along_the_path": 0.82, "atoms_around_the_adatom_A": "Ta 0.00 0.00 0.00; Ti 0.00 -0.66 -2.38; Ti 0.00 -2.54 -0.49; Ti -1.40 1.80 -1.44; Ti 1.40 1.80 -1.44; Ti -2.68 -0.69 -1.79; Ti 2.69 -0.69 -1.79; Ti -2.86 -2.84 -0.18; Ti 2.86 -2.84 -0.18"}, "rearranged structure": {"energy_over_the_terrace_site_eV": -1.354, "nearest_neighbours_A": "2 Ti at 2.65, 1 Ti at 2.67, 2 Ti at 2.78, 1 Ti at 2.91, 1 Ti at 2.95, 1 Ti at 2.96", "distance_beyond_the_edge's_row_A": 0.17, "height_over_the_edge's_row_A": -0.2, "most_displaced_atom_of_the_slab": "Ti, by 2.97 Å, with its neighbours 1 Ti at 2.64, 1 Ti at 2.68, 1 Ti at 2.69, 1 Ta at 2.78, 1 Ti at 3.03 Å", "adatom's_Hirshfeld_moment_muB_along_the_top_layer's": 0.01, "change_in_the_work_function_eV": -0.06, "atoms_around_the_adatom_A": "Ta 0.00 0.00 0.00; Ti 1.44 -0.57 -2.14; Ti -0.15 2.12 -1.59; Ti -1.59 -0.46 -2.10; Ti 2.77 -0.08 0.22; Ti 1.15 2.44 0.68; Ti -2.90 -0.14 0.24; Ti -1.53 -2.51 -0.29; Ti 1.43 -2.58 -0.29; Ti 2.67 1.96 -1.49; Ti -0.05 -2.98 -2.56; Ti -3.03 1.97 -1.54"}}, "clean_surface": {"work_function_eV": {"PBEsol": 4.03, "r²SCAN+rVV10": 3.87, "RPBE": 3.72}, "largest_Hirshfeld_moment_of_an_atom_muB": {"PBEsol": 0.54, "r²SCAN+rVV10": 1.8, "RPBE": 1.23}}, "free_atom": {"moment_muB": {"PBEsol": 3.0, "r²SCAN+rVV10": 3.0, "RPBE": 3.0}}, "notes_on_the_results": {"doubts": ["The search met a structure in which the atom has gone beneath the surface, or displaced or reacted with its atoms, and which is 0.35 eV lower in PBEsol and 0.33 eV lower in RPBE. So any barriers are those of a metastable adatom. In PBEsol that structure is the exchange's end.", "In PBEsol and RPBE a path between sites leads down into a rearranged structure, on the corrected potential. It wasn't counted as a hop, so the atom may well sink or react before it hops, and no rates are given.", "For the terrace site, saddle on the terrace, site at the brink, saddle of the descent by a hop, saddle of the descent by exchange and saddle along the step's foot, the program warned in PBEsol that it couldn't confirm the electronic state as the lowest."]}, "run_times": ["r²SCAN+rVV10 relaxation of a bulk metal in the DFT code (2 atoms): 12 s on 8 vCPUs (AMD EPYC).", "r²SCAN+rVV10 relaxation of a clean slab (108 atoms): 258 s on one H100.", "PBEsol relaxation of a bulk metal in the DFT code (2 atoms): 9 s on 8 vCPUs (AMD EPYC).", "PBEsol relaxation of a clean slab (108 atoms): 36 s on one H100.", "PBEsol relaxation of a clean slab (108 atoms): 3,318 s on 16 vCPUs (Intel Xeon 6975P-C).", "search for sites and paths on the learned potential PET-MAD-S v1.6.0 (109 atoms): 1,827 s on 8 vCPUs (AMD EPYC).", "PBEsol single points that steer the search in the DFT code, 16 runs (109 atoms): 71 to 197 s each on one H100.", "search for sites and paths on the learned potential PET-MAD-S v1.6.0, corrected to the DFT points so far, 13 runs (109 atoms): 336 to 7,016 s each on 8 vCPUs (AMD EPYC, Intel Xeon).", "PBEsol points that settle a minimum, and its search for lower states, in the DFT code, 4 runs (109 atoms): 170 to 237 s each on one H100.", "PBEsol points that settle a saddle, and its search for lower states, in the DFT code, 5 runs (109 atoms): 155 to 300 s each on one H100.", "PBEsol single point of a clean slab, with the search for lower states, in the DFT code (108 atoms): 70 s on one H100.", "PBEsol states of a free atom in the DFT code (1 atoms): 16 s on 8 vCPUs (AMD EPYC).", "PBEsol single points for the adatom's vibrations in the DFT code, 6 runs (109 atoms): 65 to 111 s each on one H100.", "r²SCAN+rVV10 single point of a clean slab, with the search for lower states, in the DFT code (108 atoms): 91 s on one H100.", "r²SCAN+rVV10 states of a free atom in the DFT code (1 atoms): 49 s on 8 vCPUs (AMD EPYC).", "r²SCAN+rVV10 points that settle a minimum, and its search for lower states, in the DFT code, 7 runs (109 atoms): 112 to 212 s each on one H100.", "r²SCAN+rVV10 points that settle a saddle, and its search for lower states, in the DFT code, 14 runs (109 atoms): 135 to 287 s each on one H100.", "r²SCAN+rVV10 single points that steer the search in the DFT code, 18 runs (109 atoms): 38 to 195 s each on one H100.", "search for sites and paths on the learned potential PET-MAD-S v1.6.0, corrected to the DFT points so far (109 atoms): 1,067 s on 16 vCPUs (Intel Xeon).", "RPBE relaxation of a bulk metal in the DFT code (2 atoms): 9 s on 8 vCPUs (AMD EPYC).", "RPBE relaxation of a clean slab, 2 runs (108 atoms): 24 to 63 s each on one H100.", "RPBE single point of a clean slab, with the search for lower states, in the DFT code (108 atoms): 40 s on one H100.", "RPBE states of a free atom in the DFT code (1 atoms): 17 s on 8 vCPUs (AMD EPYC).", "RPBE points that settle a minimum, and its search for lower states, in the DFT code, 6 runs (109 atoms): 79 to 141 s each on one H100.", "RPBE points that settle a saddle, and its search for lower states, in the DFT code, 10 runs (109 atoms): 85 to 158 s each on one H100.", "RPBE single points that steer the search in the DFT code, 5 runs (109 atoms): 35 to 77 s each on one H100."]}